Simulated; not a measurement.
{"material": "amorphous Si₅₂Mg₃₇Al₁₁ oxide", "nominal_atomic_percent": {"Al": 4.27, "Mg": 14.37, "O": 61.17, "Si": 20.19}, "how_its_cells_were_made": "The learned potential PET-MAD-S 1.6 cooled 6 melts of about 98 atoms (starting temperature 3900 to 4300 K) at 86 to 95 K/ps, with its pressure corrected to DFT's, to 45% of their starting temperature, and then to 300 K in a few ps. VASP, in r²SCAN+rVV10 without spin, then relaxed each glass's atoms and volume at 0 K. Springs kept the hot anions from pairing. So fast a quench leaves more disorder than a real glass has, and the composition may really crystallise or unmix.", "cell": "Number 3 of 6. One cell's values scatter about the glass's.", "atoms_in_the_cell": {"Al": 4, "Mg": 15, "O": 61, "Si": 20}, "structure": {"method": "A learned potential's quench, last relaxed in r²SCAN+rVV10 by our DFT code.", "cubic_cell_side_angstrom": 10.664, "positions_angstrom": {"Al": [[6.56, 6.11, 3.55], [1.09, 2.39, 6.92], [6.93, 5.26, 0.75], [8.66, 7.02, 5.67]], "Mg": [[9.18, 7.32, 2.73], [7.87, 1.57, 4.26], [9.43, 10.12, 6.81], [1.53, 4.51, 9.75], [0.99, 7.83, 5.32], [3.58, 6.84, 7.76], [10.22, 1.58, 2.17], [5.07, 3.35, 7.94], [9.75, 4.63, 3.87], [0.3, 9.57, 0.38], [6.1, 2.18, 10.6], [4.8, 0.88, 3.06], [9.47, 7.3, 10.24], [1.97, 0.13, 4.19], [6.89, 6.95, 8.54]], "O": [[7.6, 3.65, 0.38], [6.29, 10.22, 2.53], [1.9, 2.51, 8.54], [1.97, 8.81, 3.9], [4.27, 8.75, 2.72], [2.89, 0.99, 2.56], [8.73, 10.65, 5.03], [9.81, 3.52, 2.09], [6.0, 1.83, 4.26], [3.9, 4.7, 1.24], [6.57, 7.51, 2.52], [5.75, 5.96, 10.34], [1.3, 10.62, 8.87], [9.05, 10.17, 0.41], [0.36, 5.2, 8.25], [7.7, 8.37, 9.74], [8.58, 9.35, 2.65], [8.61, 5.75, 1.11], [9.89, 3.81, 9.99], [6.12, 10.4, 6.88], [9.09, 3.07, 4.89], [8.84, 3.87, 7.51], [5.52, 7.88, 7.32], [8.6, 5.96, 9.1], [2.24, 9.53, 1.25], [2.58, 8.36, 8.33], [4.32, 2.5, 6.22], [3.17, 0.98, 10.46], [6.17, 1.83, 8.63], [0.48, 9.15, 6.8], [3.15, 5.58, 9.45], [6.29, 3.98, 5.68], [7.43, 6.1, 6.66], [6.19, 4.83, 2.36], [0.78, 0.91, 0.85], [0.17, 6.05, 3.12], [0.02, 8.53, 9.34], [8.29, 1.24, 2.34], [0.96, 3.92, 6.11], [5.22, 2.38, 1.7], [10.52, 7.78, 1.28], [2.36, 7.04, 1.94], [3.94, 0.16, 4.94], [4.83, 3.57, 9.82], [7.65, 1.76, 6.53], [8.16, 0.04, 8.48], [2.05, 6.4, 6.41], [8.23, 6.12, 4.1], [4.28, 3.71, 3.8], [6.07, 8.83, 4.77], [10.2, 6.18, 5.96], [0.09, 0.1, 3.45], [10.16, 1.65, 6.98], [6.85, 0.13, 0.2], [3.62, 0.66, 7.82], [9.81, 8.29, 4.51], [0.71, 5.42, 0.54], [8.0, 8.53, 6.53], [4.99, 5.29, 7.43], [1.97, 1.29, 5.9], [5.43, 6.21, 4.84]], "Si": [[2.32, 0.54, 1.14], [6.94, 0.86, 7.66], [2.7, 8.5, 2.51], [0.81, 5.43, 6.64], [9.15, 4.15, 0.78], [4.36, 5.01, 10.33], [7.78, 10.53, 1.7], [7.92, 9.93, 9.92], [9.53, 9.81, 3.93], [1.17, 9.03, 8.29], [4.82, 3.82, 2.25], [0.84, 6.49, 1.71], [9.49, 4.72, 8.68], [6.37, 8.87, 6.37], [5.99, 5.53, 6.19], [3.55, 1.0, 6.22], [5.23, 3.02, 4.94], [9.01, 2.66, 6.45], [5.82, 8.78, 3.18], [2.51, 1.01, 8.97]]}}, "density": {"method": "The volume that VASP's r²SCAN+rVV10 gave after the learned potential's quench.", "known_error": "It was 4% from the measured density (root mean square) in 45 oxide glasses and dense films.", "g_per_cm3": 2.75}, "thermal_conductivity": {"method": "Calculated by the harmonic theory of Allen and Feldman, in r²SCAN+rVV10 without spin, by our plane-wave PAW DFT code. That relaxed the cell's atoms again at its volume, to 0.003 eV/Å, and found its force constants by perturbation theory, at 500 eV and Γ. They were interpolated to 4×4×4 wavevectors, with the long-ranged forces of the Born charges. A mode's diffusivity sums its couplings to the others by the heat flux, and we gave that sum's delta function a Gaussian's standard deviation of 1.4 meV, which is four spacings of the lower half of the modes. The modes have Bose–Einstein statistics, and the structure is frozen at every temperature. Anharmonicity, the long free paths of sound waves, any electrons' heat and a film's interfaces are left out.", "known_error": "It usually reads low, and it failed its check on films. For about 55 bulk oxide glasses at room temperature, it gave a median 0.8 of the measured value, and 0.65 to 1.1 for eight in ten. About a quarter of those were measured as diffusivities, which we multiplied by our own heat capacities. For 19 oxide and nitride films the median was 0.8 too, but that range was 0.5 to 1.6, and it predicted the changes between one laboratory's films no better than assuming none. In–Zn and In–Ga–Zn oxides read 0.45 to 0.75, and no oxide of Hf or Zr could be checked. Other temperatures are nearly unchecked, and the cold values can be much lower still, as Si₃N₄'s was at 100 K.", "at_300_k_w_per_m_k": 1.05, "along_x_y_and_z_at_300_k_w_per_m_k": [0.916, 1.0, 1.24], "by_temperature_w_per_m_k": {"100 K": 0.485, "150 K": 0.71, "200 K": 0.867, "250 K": 0.976, "300 K": 1.05, "400 K": 1.16, "500 K": 1.22, "600 K": 1.26}}, "dielectric_response": {"method": "Perturbation theory in r²SCAN+rVV10 by our DFT code, on a shifted 2×2×2 mesh, with the ions' part from the harmonic modes at Γ. One soft mode can dominate that part in a cell.", "known_error": "These weren't themselves checked against measurements. In 356 oxide cells both constants were a median 2% above those of a method in VASP, whose static constant erred by about 25% against measured oxides. That one was 1.6 to 1.8 times too high for five of nine films with much La or Zr, and only 0.4 to 0.6 of the four highest measured constants, those of Nb₂O₅, SrTa₂O₆, LaLuO₃ and a bismuth borate.", "electronic_dielectric_constant": 2.51, "static_dielectric_constant": 6.67, "mean_born_charges_e": {"Al": 2.63, "Mg": 2.05, "O": -1.68, "Si": 3.07}}, "run_times": ["r²SCAN+rVV10 relaxation, perturbation theory with a field and Allen–Feldman sums in our DFT code (100 atoms): 531 s on 16 vCPUs (AMD EPYC)."]}